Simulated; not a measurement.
{"subject": "A step of wet etching: the Si–Si bond of Si(SiH₃)₂(OH)–SiH₃, attacked in water by F⁻, with 4 further water molecules", "context": "The cluster is a free molecule that stands for one site of silicon, with no lattice to hold it. The etchant is met in ammonium fluoride and buffered HF. Clusters and etchants are crossed systematically, so this needn't be a workable etch, and one step's rate isn't a film's etch rate.", "cluster_smiles": "O[Si:1]([SiH3])([SiH3])[SiH3:2]", "etchant_smiles": "[F-:3]", "numbered_atoms": "1 is the centre, 2 leaves it, and 3 or an atom like it attacks. Protons on N, O, S and halogens are free to move, so the names are of the starting forms.", "total_charge": -1, "method": {"search": "A learned potential (OrbMol-v2), with a correction for the solvent that we fitted to DFT, searched at random for the complexes, intermediates and saddles, with protons passing directly or by way of the other molecules. It kept only paths on which the named etchant breaks the named bond, though a water may bind the centre too, and which leave the cluster's other bonds whole. So an attack by another of the molecules, on another bond or on a capping group may be faster. Most of that search ran on a quicker network that we taught to copy the potential, which then refined the lowest. All structures are closed shells, so no path by way of radicals, or of the solid's own electrons and holes, was searched.", "structures_and_vibrations": "B3LYP-D4 in PySCF, in a C-PCM continuum of water with SMD's radii (but at least 2 Å for metals), then converged the lowest candidates, followed each saddle downhill to both its ends by relaxations in short steps, and gave the vibrations, by differences of its forces. Its basis is def2-SVP on H to F, and def2-TZVP on heavier atoms without the main groups' f functions, with diffuse functions on N, chalcogens and halogens. Every structure, vibration and energy here is from DFT or beyond. ", "energies": "Final energies are single points by PySCF, in the def2-TZVPD basis with density fitting, in SMD's continuum of water at 25 °C, with SMD18's radii for Br and I and at least 2 Å for each metal. Elements past Kr have def2's scalar-relativistic core potentials, and there is no other relativity, no spin–orbit coupling and no counterpoise correction. The second continuum is C-PCM, with 1.2 times the van der Waals radii (1.32 Å for H, and at least 2.4 Å for metals) and no surface tensions. The values in a vacuum are on the same structures. There most ions with two or more negative charges don't bind their last electrons, which only the basis holds in. CCSD(T) is a composite estimate of its basis limit in a vacuum, with ωB97M-V's solvation energy added: Hartree–Fock in quadruple zeta, MP2's correlation extrapolated from triple and quadruple zeta (both by PySCF), and Psi4's DLPNO-CCSD(T) less its local MP2 in triple zeta, with its normal cut-offs, but for a tight one on pairs and looser ones on triples. The bases are jun-cc-pV(n+d)Z for H, B to F and Al to Cl, cc-pwCVnZ for the d block, and aug-cc-pwCVnZ less its highest diffuse shell for the heavier p block, with core potentials from Cu on. The d block's outer cores and the heavier p block's d shells are correlated, and other cores are frozen. On 14 small reactions of ours, the local approximation was 0.014 eV (0.6% of their mean size) from canonical CCSD(T) on average, and at most 0.04 eV (3%), and bound every complex a little too weakly.", "charges_and_bond_orders": "Charges, Wiberg's bond orders (both in intrinsic atomic orbitals) and frontier levels are ωB97M-V's in SMD. Atoms are numbered by their lines in that point's own structure, and angles are in degrees.", "free_energies": "A free energy adds to each method's energy the zero-point and thermal terms of a rigid rotor and harmonic oscillator, with Grimme's free-rotor entropy for soft modes, at 1 mol/L. Each state is the lowest arrangement that was found for it, with no symmetry number or entropy of conformers, so values are for one bond. Changes of conformer and of hydrogen bonds, the moves of protons away from an intermediate's centre or within the reactants' and products' complexes, and a metal's uptake of water are all taken to be fast.", "barriers_and_rates": "The barrier is the largest rise in free energy along the path, from the separate reactants, their complex, or any intermediate that is reached before that rise's top. B3LYP-D4, with estimated thermal terms, judges which minima off the path are so reached. But where such a minimum seemed deep enough to raise the barrier, and its way in lay within about 30 kJ/mol of that top, ωB97M-V at 25 °C settles it for all methods. Every method's barrier is along the path that is lowest by ωB97M-V, which needn't be its own lowest. Rates are Eyring's, with no tunnelling or recrossing. The continuum is that of pure water at 25 °C at every temperature, which is a rough stand-in for a hot or concentrated bath, and its own entropy is counted in the energy. Bringing molecules together costs a gas's entropy here, so a barrier from the separate reactants probably grows too fast with temperature, by roughly 15 kJ/mol in 100 K, and these rates give no reliable activation energy."}, "known_errors": "These calculations missed their check against measurements, in every method. On 31 measured rates of molecules in water, ωB97M-V's barriers are 13 kJ/mol (17%) off on average, which is over a hundredfold in rate. It orders 49 of 53 clearly different pairs of molecules' rates rightly, but its differences are about as far off as the measured ones are large. Against 19 etch rates of Si, Ge and their compounds, each taken as one site's barrier, it's 27 kJ/mol (30%) off, and orders only 16 of 21 clear pairs rightly, so it doesn't predict selectivities. Its 22 activation energies are 30 kJ/mol (51%) too low on average. No molecule tested an oxidation, fluoride's attack on Si, or any bond of Si or Ge but Si–O, and nothing tested HfO₂, ZrO₂, a low-k film or any III–V compound but AlN. For Si–Si and Si–H bonds, ωB97M-V's barriers are 4 kJ/mol (5%) off on average against five etch rates of silicon, in baths with no oxidant. In our own tests, three new searches in place of the one, with an earlier and less thorough way of following them up, moved 102 barriers by 4 kJ/mol (6%) on average, 13 of them by over 10, and by at most 26. Converging and vibrating the structures again in a triple-zeta basis on every atom moved 21 smaller cases' barriers by 1.2 kJ/mol (1.4%) on average, and by at most 4. The forces leave out the grid's response. Adding it, on a finer grid, moved 34 structures' free energies by 0.3 kJ/mol on average (0.4% of a typical barrier), and by at most 3.", "separate_reactants": {"about": "The zero of every level is the cluster alone at 1 mol/L, and the etchant together with its waters at 1 mol/L, each in the continuum. The etchant's waters are arranged as in a further search, for forms with fewer hydrogen bonds, whose softer vibrations lower the free energy. ", "cluster": {"centre": "Si2", "centre's_charge": 0.52, "centre's_neighbours": [{"atoms": "Si2–Si5", "group": "SiH₃, which leaves", "length_ang": 2.355, "bond_order": 0.95, "charge": 0.36}, {"atoms": "Si2–O1", "group": "OH", "length_ang": 1.682, "bond_order": 0.74, "charge": -0.9, "hydrogen_bonds_accepted": 0, "angle_from_the_leaving_atom": 111}, {"atoms": "Si2–Si3", "group": "SiH₃", "length_ang": 2.348, "bond_order": 0.97, "charge": 0.39, "angle_from_the_leaving_atom": 110}, {"atoms": "Si2–Si4", "group": "SiH₃", "length_ang": 2.355, "bond_order": 0.95, "charge": 0.36, "angle_from_the_leaving_atom": 109}], "highest_filled_eV": -9.275, "lowest_empty_eV": 0.667}, "etchant_with_its_waters": {"molecules": "F⁻ + 4 H₂O", "highest_filled_eV": -11.175, "imaginary_modes_counted_as_real_per_cm": ["52i", "10i"]}}, "mechanism": "associative: the centre takes a new group, and the bond breaks afterwards", "lowest_path_found": [{"point": "the reactants' complex", "molecules": "Si₄H₁₀O + F⁻ + 4 H₂O", "free_energy_at_25_C_kJ_per_mol": {"ωB97M-V": 35.8, "PBE0-D3(BJ)": 30.1, "r²SCAN-D4": 26.7, "LC-ωPBE-D3(BJ)": 39.2, "ωB97M-V in C-PCM": 30.1}, "energy_without_thermal_terms_by_ωB97M-V_kJ_per_mol": -46.6, "centre": "Si2", "centre's_charge": 0.52, "centre's_neighbours": [{"atoms": "Si2–Si5", "group": "SiH₃, which leaves", "length_ang": 2.355, "bond_order": 0.95, "charge": 0.36}, {"atoms": "Si2–O1", "group": "OH", "length_ang": 1.662, "bond_order": 0.77, "charge": -0.91, "hydrogen_bonds_accepted": 1, "angle_from_the_leaving_atom": 111}, {"atoms": "Si2–Si3", "group": "SiH₃", "length_ang": 2.349, "bond_order": 0.97, "charge": 0.37, "angle_from_the_leaving_atom": 109}, {"atoms": "Si2–Si4", "group": "SiH₃", "length_ang": 2.356, "bond_order": 0.95, "charge": 0.34, "angle_from_the_leaving_atom": 108}], "imaginary_modes_counted_as_real_per_cm": ["11i"]}, {"point": "saddle 1", "what": "Between the two ends of its descents, Si2–F6 forms.", "unstable_mode_per_cm": "66i", "that_mode_mostly_changes": ["Si2–F6"], "free_energy_at_25_C_kJ_per_mol": {"ωB97M-V": 63.5, "PBE0-D3(BJ)": 69.4, "r²SCAN-D4": 61.0, "LC-ωPBE-D3(BJ)": 74.8, "ωB97M-V in C-PCM": 55.4}, "energy_without_thermal_terms_by_ωB97M-V_kJ_per_mol": -22.1, "centre": "Si2", "centre's_charge": 0.61, "centre's_neighbours": [{"atoms": "Si2–Si5", "group": "SiH₃, which leaves", "length_ang": 2.342, "bond_order": 0.95, "charge": 0.38}, {"atoms": "Si2–O1", "group": "OH", "length_ang": 1.685, "bond_order": 0.72, "charge": -0.88, "hydrogen_bonds_accepted": 1, "angle_from_the_leaving_atom": 117}, {"atoms": "Si2–Si3", "group": "SiH₃", "length_ang": 2.377, "bond_order": 0.91, "charge": 0.28, "angle_from_the_leaving_atom": 105}, {"atoms": "Si2–Si4", "group": "SiH₃", "length_ang": 2.346, "bond_order": 0.94, "charge": 0.35, "angle_from_the_leaving_atom": 114}, {"atoms": "Si2–F6", "group": "F", "length_ang": 2.298, "bond_order": 0.14, "charge": -0.72, "hydrogen_bonds_accepted": 1, "angle_from_the_leaving_atom": 76}]}, {"point": "intermediate 1", "what": "an adduct", "molecules": "Si₄H₁₀OF⁻ + 4 H₂O", "free_energy_at_25_C_kJ_per_mol": {"ωB97M-V": 39.3, "PBE0-D3(BJ)": 49.9, "r²SCAN-D4": 46.0, "LC-ωPBE-D3(BJ)": 44.7, "ωB97M-V in C-PCM": 43.2}, "energy_without_thermal_terms_by_ωB97M-V_kJ_per_mol": -28.3, "centre": "Si2", "centre's_charge": 0.5, "centre's_neighbours": [{"atoms": "Si2–Si5", "group": "SiH₃, which leaves", "length_ang": 2.339, "bond_order": 0.96, "charge": 0.39}, {"atoms": "Si2–O1", "group": "OH", "length_ang": 1.751, "bond_order": 0.6, "charge": -0.86, "hydrogen_bonds_accepted": 2, "angle_from_the_leaving_atom": 105}, {"atoms": "Si2–Si3", "group": "SiH₃", "length_ang": 2.341, "bond_order": 0.96, "charge": 0.39, "angle_from_the_leaving_atom": 115}, {"atoms": "Si2–Si4", "group": "SiH₃", "length_ang": 2.338, "bond_order": 0.97, "charge": 0.4, "angle_from_the_leaving_atom": 115}, {"atoms": "Si2–F6", "group": "F", "length_ang": 2.318, "bond_order": 0.15, "charge": -0.67, "hydrogen_bonds_accepted": 2, "angle_from_the_leaving_atom": 76}], "imaginary_modes_counted_as_real_per_cm": ["20i"]}, {"point": "saddle 2", "what": "Between the two ends of its descents, Si2–Si5 breaks and H11 moves from O1 to Si5.", "unstable_mode_per_cm": "36i", "that_mode_mostly_changes": ["Si2–Si5", "Si5–H11"], "free_energy_at_25_C_kJ_per_mol": {"ωB97M-V": 81.9, "PBE0-D3(BJ)": 89.9, "r²SCAN-D4": 83.4, "LC-ωPBE-D3(BJ)": 106.9, "ωB97M-V in C-PCM": 71.5}, "energy_without_thermal_terms_by_ωB97M-V_kJ_per_mol": 14.1, "centre": "Si2", "centre's_charge": 1.09, "centre's_neighbours": [{"atoms": "Si2–Si5", "group": "SiH₃, which leaves", "length_ang": 3.758, "bond_order": 0.05, "charge": -0.26}, {"atoms": "Si2–O1", "group": "OH", "length_ang": 1.662, "bond_order": 0.71, "charge": -0.88, "hydrogen_bonds_accepted": 2, "angle_from_the_leaving_atom": 59}, {"atoms": "Si2–Si3", "group": "SiH₃", "length_ang": 2.36, "bond_order": 0.93, "charge": 0.33, "angle_from_the_leaving_atom": 87}, {"atoms": "Si2–Si4", "group": "SiH₃", "length_ang": 2.358, "bond_order": 0.93, "charge": 0.34, "angle_from_the_leaving_atom": 77}, {"atoms": "Si2–F6", "group": "F", "length_ang": 1.644, "bond_order": 0.6, "charge": -0.58, "hydrogen_bonds_accepted": 0, "angle_from_the_leaving_atom": 160}], "other_changing_bonds": [{"atoms": "O1–H11", "length_ang": 1.03, "bond_order": 0.65}, {"atoms": "Si5–H11", "length_ang": 2.241, "bond_order": 0.2}]}, {"point": "the products' complex", "molecules": "Si₃H₆OF⁻ + SiH₄ + 4 H₂O", "free_energy_at_25_C_kJ_per_mol": {"ωB97M-V": -46.4, "PBE0-D3(BJ)": -25.7, "r²SCAN-D4": -44.2, "LC-ωPBE-D3(BJ)": -27.2, "ωB97M-V in C-PCM": -49.2}, "energy_without_thermal_terms_by_ωB97M-V_kJ_per_mol": -112.9, "centre": "Si2", "centre's_charge": 1.12, "centre's_neighbours": [{"atoms": "Si2–Si5", "group": "SiH₄, which leaves", "length_ang": 4.199, "bond_order": 0, "charge": 0.57}, {"atoms": "Si2–O1", "group": "O", "length_ang": 1.596, "bond_order": 0.96, "charge": -1.02, "hydrogen_bonds_accepted": 3}, {"atoms": "Si2–Si3", "group": "SiH₃", "length_ang": 2.366, "bond_order": 0.91, "charge": 0.29}, {"atoms": "Si2–Si4", "group": "SiH₃", "length_ang": 2.366, "bond_order": 0.91, "charge": 0.29}, {"atoms": "Si2–F6", "group": "F", "length_ang": 1.658, "bond_order": 0.56, "charge": -0.6, "hydrogen_bonds_accepted": 0}]}], "barrier": {"at_25_C_kJ_per_mol": {"ωB97M-V": 81.9, "PBE0-D3(BJ)": 89.9, "r²SCAN-D4": 83.4, "LC-ωPBE-D3(BJ)": 106.9, "ωB97M-V in C-PCM": 71.5}, "range_over_the_methods_kJ_per_mol": 35.4, "that_range_as_percent_of_ωB97M-V's_barrier": 43, "by_ωB97M-V_it_runs": "from the separate reactants to saddle 2", "its_parts_by_ωB97M-V_kJ_per_mol": {"energy_in_a_vacuum": -61.0, "the_continuum": 75.1, "zero_point_energy": 6.3, "thermal_enthalpy": -3.8, "minus_T_times_entropy": 65.3}, "the_same_rise_by_the_structures'_B3LYP-D4_kJ_per_mol": 98.9}, "rates": [{"celsius": 25, "barrier_by_ωB97M-V_kJ_per_mol": 81.9, "log10_of_the_rate_per_second_with_1_mol_per_L_of_etchant": {"ωB97M-V": -1.6, "PBE0-D3(BJ)": -3.0, "r²SCAN-D4": -1.8, "LC-ωPBE-D3(BJ)": -5.9, "ωB97M-V in C-PCM": 0.3}, "log10_of_the_dilute_rate_constant_from_the_separate_reactants_by_ωB97M-V_L_per_mol_s": -1.6}, {"celsius": 80, "barrier_by_ωB97M-V_kJ_per_mol": 93.5, "log10_of_the_rate_per_second_with_1_mol_per_L_of_etchant": {"ωB97M-V": -1.0, "PBE0-D3(BJ)": -2.1, "r²SCAN-D4": -1.2, "LC-ωPBE-D3(BJ)": -4.7, "ωB97M-V in C-PCM": 0.6}}], "another_path": {"mechanism": "associative: the centre takes a new group, and the bond breaks afterwards", "points": ["the reactants' complex", "saddle 1", "intermediate 1", {"point": "saddle 3", "what": "Between the two ends of its descents, Si2–Si5 breaks.", "unstable_mode_per_cm": "110i", "that_mode_mostly_changes": ["Si2–Si5"], "free_energy_at_25_C_kJ_per_mol": {"ωB97M-V": 75.7, "PBE0-D3(BJ)": 81.6, "r²SCAN-D4": 78.8, "LC-ωPBE-D3(BJ)": 100.0, "ωB97M-V in C-PCM": 63.6}, "energy_without_thermal_terms_by_ωB97M-V_kJ_per_mol": -6.9, "centre": "Si2", "centre's_charge": 1.06, "centre's_neighbours": [{"atoms": "Si2–Si5", "group": "SiH₃, which leaves", "length_ang": 3.466, "bond_order": 0.13, "charge": -0.26}, {"atoms": "Si2–O1", "group": "OH", "length_ang": 1.655, "bond_order": 0.78, "charge": -0.9, "hydrogen_bonds_accepted": 1, "angle_from_the_leaving_atom": 92}, {"atoms": "Si2–Si3", "group": "SiH₃", "length_ang": 2.351, "bond_order": 0.94, "charge": 0.32, "angle_from_the_leaving_atom": 72}, {"atoms": "Si2–Si4", "group": "SiH₃", "length_ang": 2.344, "bond_order": 0.95, "charge": 0.34, "angle_from_the_leaving_atom": 71}, {"atoms": "Si2–F6", "group": "F", "length_ang": 1.67, "bond_order": 0.54, "charge": -0.62, "hydrogen_bonds_accepted": 0, "angle_from_the_leaving_atom": 165}]}, {"point": "intermediate 2", "what": "an intermediate with the bond broken and a new group on the centre", "molecules": "Si₃H₇OF + SiH₃⁻ + 4 H₂O", "free_energy_at_25_C_kJ_per_mol": {"ωB97M-V": 71.0, "PBE0-D3(BJ)": 75.7, "r²SCAN-D4": 67.2, "LC-ωPBE-D3(BJ)": 96.8, "ωB97M-V in C-PCM": 62.7}, "energy_without_thermal_terms_by_ωB97M-V_kJ_per_mol": -3.4, "centre": "Si2", "centre's_charge": 1.08, "centre's_neighbours": [{"atoms": "Si2–Si5", "group": "SiH₃, which leaves", "length_ang": 4.105, "bond_order": 0, "charge": -0.25}, {"atoms": "Si2–O1", "group": "OH", "length_ang": 1.639, "bond_order": 0.82, "charge": -0.89, "hydrogen_bonds_accepted": 1, "angle_from_the_leaving_atom": 47}, {"atoms": "Si2–Si3", "group": "SiH₃", "length_ang": 2.351, "bond_order": 0.95, "charge": 0.36, "angle_from_the_leaving_atom": 152}, {"atoms": "Si2–Si4", "group": "SiH₃", "length_ang": 2.358, "bond_order": 0.93, "charge": 0.33, "angle_from_the_leaving_atom": 73}, {"atoms": "Si2–F6", "group": "F", "length_ang": 1.655, "bond_order": 0.57, "charge": -0.58, "hydrogen_bonds_accepted": 1, "angle_from_the_leaving_atom": 94}], "imaginary_modes_counted_as_real_per_cm": ["19i"]}, {"point": "saddle 4", "what": "Between the two ends of its descents, H11 moves from O1 to O8 and H23 moves from O8 to Si5.", "unstable_mode_per_cm": "1184i", "that_mode_mostly_changes": ["O8–H23", "Si5–H23"], "free_energy_at_25_C_kJ_per_mol": {"ωB97M-V": 86.2, "PBE0-D3(BJ)": 88.0, "r²SCAN-D4": 73.8, "LC-ωPBE-D3(BJ)": 104.7, "ωB97M-V in C-PCM": 76.0}, "energy_without_thermal_terms_by_ωB97M-V_kJ_per_mol": 24.3, "centre": "Si2", "centre's_charge": 1.11, "centre's_neighbours": [{"atoms": "Si2–Si5", "group": "SiH₃, which leaves", "length_ang": 4.431, "bond_order": 0, "charge": -0.02}, {"atoms": "Si2–O1", "group": "OH", "length_ang": 1.632, "bond_order": 0.83, "charge": -0.92, "hydrogen_bonds_accepted": 1, "angle_from_the_leaving_atom": 76}, {"atoms": "Si2–Si3", "group": "SiH₃", "length_ang": 2.364, "bond_order": 0.93, "charge": 0.31, "angle_from_the_leaving_atom": 67}, {"atoms": "Si2–Si4", "group": "SiH₃", "length_ang": 2.357, "bond_order": 0.94, "charge": 0.33, "angle_from_the_leaving_atom": 175}, {"atoms": "Si2–F6", "group": "F", "length_ang": 1.645, "bond_order": 0.58, "charge": -0.6, "hydrogen_bonds_accepted": 0, "angle_from_the_leaving_atom": 70}], "other_changing_bonds": [{"atoms": "O1–H11", "length_ang": 1.038, "bond_order": 0.63}, {"atoms": "Si5–H23", "length_ang": 1.85, "bond_order": 0.55}, {"atoms": "O8–H11", "length_ang": 1.498, "bond_order": 0.21}, {"atoms": "O8–H23", "length_ang": 1.237, "bond_order": 0.4}]}, "the products' complex"], "barrier_at_25_C_kJ_per_mol": {"ωB97M-V": 86.2, "PBE0-D3(BJ)": 88.0, "r²SCAN-D4": 78.8, "LC-ωPBE-D3(BJ)": 104.7, "ωB97M-V in C-PCM": 76.0}}, "net_reaction": {"about": "That bond's reaction with the neutral reagent, between separate molecules in the continuum with no explicit water, each at 1 mol/L but for water, which is pure. Against eight measured equilibria, ωB97M-V's net reactions are 28 kJ/mol (109%) too favourable for the four in which HF replaces a borate's OH, and 6 (47%) off on average for the rest. Against the NBS tables (Wagman et al., J. Phys. Chem. Ref. Data 11, Suppl. 2, 1982), ωB97M-V in SMD hydrates a lone HF 14 kJ/mol (43%) too weakly, and a water 4 kJ/mol (16%) too strongly, which by itself makes the side with HF too high.", "smiles": "F + O[Si]([SiH3])([SiH3])[SiH3] >> O[Si](F)([SiH3])[SiH3] + [SiH4]", "free_energy_at_25_C_kJ_per_mol": {"ωB97M-V": -133.3, "PBE0-D3(BJ)": -108.3, "r²SCAN-D4": -126.1, "LC-ωPBE-D3(BJ)": -116.9, "CCSD(T)": -126.3, "ωB97M-V in C-PCM": -134.7}, "energy_without_thermal_terms_by_ωB97M-V_kJ_per_mol": -126.2}, "starts_in_the_search": 8328, "series": ["Si–SiH₃, with OH or SiH₃ on the centre, in which what changes is the number of SiH₃ groups on the centre", "Si(OH)–SiH₃, with SiH₃ or GeH₃ on the centre, in which what changes is the number of GeH₃ groups on the centre", "M(OH) with three M′H₃ groups, one of which leaves, in which what changes is the elements M and M′", "Si(SiH₃)(OH)R–SiH₃, in which what changes is the group R on the centre", "Si(SiH₃)₂(OH)–SiH₃ with each etchant"], "structures_ang": {"the separate cluster": ["O 1.769 0.957 -0.796", "Si 0.400 0.199 -0.180", "Si 0.738 -2.098 -0.523", "Si 0.139 0.630 2.121", "Si -1.545 0.896 -1.312", "H 1.812 1.925 -0.749", "H 1.955 -2.570 0.191", "H -0.440 -2.839 0.001", "H 0.890 -2.403 -1.970", "H 1.317 0.153 2.893", "H -0.026 2.088 2.373", "H -1.073 -0.075 2.619", "H -1.761 2.358 -1.143", "H -2.724 0.178 -0.758", "H -1.449 0.602 -2.767"], "the reactants' complex": ["O -0.980 0.035 -0.736", "Si 0.377 0.858 -1.229", "Si -0.054 3.147 -0.924", "Si 2.299 0.306 0.017", "Si 0.852 0.454 -3.500", "F -0.938 -2.432 -0.403", "O 0.511 -2.634 1.727", "O -0.102 -0.458 3.257", "O -3.125 -2.175 1.131", "O -2.218 0.490 1.715", "H -0.942 -0.982 -0.641", "H -1.251 3.578 -1.696", "H -0.290 3.459 0.512", "H 1.116 3.938 -1.391", "H 2.629 -1.142 -0.084", "H 3.451 1.081 -0.520", "H 2.142 0.647 1.457", "H 1.125 -0.989 -3.743", "H -0.286 0.860 -4.370", "H 2.054 1.230 -3.911", "H 1.441 -2.668 1.458", "H -0.010 -2.576 0.875", "H 0.167 -1.236 2.704", "H 0.638 0.164 3.185", "H -2.352 -2.355 0.544", "H -2.958 -1.257 1.431", "H -1.484 0.214 2.313", "H -1.811 0.443 0.821"], "saddle 1": ["O -0.916 -0.370 -0.921", "Si -0.966 -0.489 0.759", "Si -3.254 0.088 1.045", "Si 0.154 1.170 1.983", "Si -0.781 -2.640 1.667", "F 1.253 -1.022 0.485", "O -0.515 2.167 -1.935", "O 0.966 -1.253 -2.737", "O 3.211 0.385 -0.336", "O 2.051 1.278 -2.657", "H -0.140 -0.763 -1.389", "H -3.618 0.081 2.495", "H -3.598 1.454 0.542", "H -4.210 -0.846 0.374", "H 1.073 0.611 3.011", "H -0.786 2.078 2.709", "H 0.953 2.038 1.074", "H 0.200 -2.699 2.784", "H -2.074 -3.150 2.217", "H -0.356 -3.613 0.622", "H -0.748 1.292 -1.541", "H -0.505 2.781 -1.185", "H 1.422 -0.376 -2.805", "H 1.652 -1.864 -2.427", "H 2.440 -0.161 0.018", "H 3.386 1.050 0.346", "H 1.199 1.697 -2.397", "H 2.506 1.073 -1.803"], "intermediate 1": ["O -0.107 0.488 2.132", "Si -0.070 0.289 0.393", "Si 1.083 2.169 -0.391", "Si 1.129 -1.711 0.232", "Si -2.316 0.162 -0.247", "F 0.027 -0.085 -1.893", "O 2.446 0.615 3.219", "O -1.139 -1.718 3.458", "O -0.661 1.489 -3.877", "O -0.684 -2.210 -3.261", "H -0.582 1.266 2.464", "H 0.262 2.964 -1.344", "H 2.341 1.785 -1.086", "H 1.464 3.086 0.725", "H 2.374 -1.527 -0.560", "H 0.318 -2.770 -0.427", "H 1.529 -2.237 1.569", "H -3.234 0.379 0.911", "H -2.643 -1.174 -0.813", "H -2.657 1.190 -1.267", "H 1.530 0.576 2.859", "H 2.869 1.331 2.722", "H -0.416 -2.362 3.457", "H -0.760 -0.923 3.018", "H -0.402 0.920 -3.105", "H -0.650 2.391 -3.524", "H -0.415 -1.426 -2.715", "H -0.634 -2.958 -2.648"], "saddle 2": ["O 0.414 0.175 -0.371", "Si -1.050 0.379 0.390", "Si -0.807 0.509 2.734", "Si -2.320 2.111 -0.584", "Si 1.401 3.217 0.144", "F -1.810 -1.039 0.055", "O -0.439 -3.168 1.757", "O 1.677 -3.355 -2.065", "O 1.792 -2.159 0.455", "O 0.617 -0.963 -2.903", "H 0.904 1.079 -0.309", "H 0.490 -0.077 3.158", "H -0.855 1.933 3.152", "H -1.914 -0.220 3.411", "H -1.991 2.247 -2.027", "H -2.037 3.393 0.108", "H -3.773 1.814 -0.450", "H 2.875 3.582 0.269", "H 0.994 4.308 -0.838", "H 0.910 3.893 1.417", "H 0.379 -2.834 1.314", "H -1.159 -2.773 1.242", "H 1.243 -2.553 -2.448", "H 0.999 -4.048 -2.099", "H 1.806 -2.658 -0.395", "H 0.504 -0.514 -2.034", "H 1.422 -1.287 0.202", "H -0.272 -0.992 -3.288"], "the products' complex": ["O 0.167 -0.768 0.474", "Si 1.421 0.130 0.066", "Si 3.431 -1.114 -0.037", "Si 1.644 2.067 1.406", "Si -1.685 2.165 -1.895", "F 1.230 0.709 -1.476", "O -3.624 -0.766 -0.045", "O -1.837 0.191 1.920", "O -1.405 -1.873 -1.387", "O 0.584 -3.229 1.445", "H -1.056 -0.145 1.388", "H 4.557 -0.299 -0.574", "H 3.280 -2.314 -0.907", "H 3.825 -1.581 1.321", "H 2.733 2.955 0.910", "H 1.983 1.679 2.804", "H 0.386 2.864 1.449", "H -1.637 0.894 -2.655", "H -3.021 2.789 -2.082", "H -0.648 3.094 -2.405", "H -2.932 -1.190 -0.599", "H 0.594 -3.805 0.667", "H -1.467 1.913 -0.454", "H -1.796 1.154 1.832", "H -1.275 -1.369 -2.205", "H -3.102 -0.383 0.694", "H 0.430 -2.316 1.077", "H -0.779 -1.454 -0.731"], "saddle 3": ["O 1.169 1.340 0.517", "Si -0.312 1.726 1.145", "Si -1.226 0.075 2.548", "Si -1.680 2.826 -0.408", "Si -1.883 -0.647 -0.832", "F 0.051 2.929 2.246", "O 1.092 0.621 -2.146", "O 1.210 -2.682 0.005", "O 2.444 -1.752 -2.260", "O 2.238 -0.790 1.655", "H 1.970 -0.881 -2.289", "H -2.697 0.267 2.641", "H -0.948 -1.318 2.121", "H -0.672 0.242 3.925", "H -1.197 2.708 -1.806", "H -1.717 4.291 -0.093", "H -3.080 2.341 -0.314", "H -2.494 -0.812 -2.223", "H -3.176 -0.791 -0.044", "H -1.416 -2.097 -0.672", "H 1.650 -2.432 -0.847", "H 1.309 0.969 -1.251", "H 3.202 -0.850 1.582", "H 0.272 -2.455 -0.137", "H 0.164 0.335 -2.003", "H 2.200 -2.201 -3.084", "H 1.884 -1.524 1.084", "H 1.641 0.562 0.941"], "intermediate 2": ["O 0.557 0.009 0.708", "Si 1.264 0.263 -0.749", "Si 1.938 2.514 -0.818", "Si 2.881 -1.381 -1.246", "Si 0.169 -3.142 1.267", "F 0.108 0.096 -1.922", "O -2.374 2.799 -0.263", "O -2.715 0.235 -1.238", "O -2.613 -0.863 1.316", "O -1.347 1.554 2.023", "H 0.333 -0.972 0.950", "H 0.751 3.393 -0.640", "H 2.911 2.778 0.273", "H 2.578 2.824 -2.123", "H 2.239 -2.699 -1.488", "H 3.831 -1.499 -0.110", "H 3.639 -0.986 -2.463", "H 1.593 -3.618 1.501", "H -0.507 -3.906 2.395", "H -0.188 -4.073 0.119", "H -1.611 3.181 -0.725", "H -2.517 1.919 -0.694", "H -2.712 -0.227 -0.364", "H -1.829 0.067 -1.600", "H -2.270 -0.019 1.694", "H -1.820 -1.440 1.297", "H -1.714 2.089 1.282", "H -0.575 1.102 1.617"], "saddle 4": ["O -0.327 1.407 -0.479", "Si 1.239 0.978 -0.311", "Si 1.578 -1.311 0.169", "Si 2.245 2.399 1.277", "Si -0.325 -1.732 -3.449", "F 2.002 1.275 -1.738", "O -1.482 2.538 1.828", "O -1.969 -0.372 -1.223", "O -2.069 -1.535 1.198", "O -0.956 0.095 3.086", "H -1.026 0.714 -0.806", "H 2.965 -1.684 -0.217", "H 0.625 -2.210 -0.525", "H 1.438 -1.503 1.637", "H 1.884 3.820 1.030", "H 3.725 2.262 1.207", "H 1.802 2.016 2.642", "H 1.142 -1.357 -3.419", "H -0.227 -3.242 -3.402", "H -0.643 -1.516 -4.915", "H -1.142 2.280 0.947", "H 0.005 -0.030 3.077", "H -1.368 -0.925 -2.152", "H -2.793 -0.032 -1.605", "H -1.645 -2.401 1.102", "H -1.319 1.727 2.360", "H -1.303 -0.526 2.396", "H -2.057 -1.136 0.283"]}, "run_times": ["search by a learned potential (OrbMol-v2) plus a model of solvation (28 atoms): 620 s on 32 vCPUs (AMD EPYC).", "convergence of saddles, with the descents to their ends, by B3LYP-D4 in C-PCM water, in PySCF, 4 runs (28 atoms): 703 to 790 s each on 8 vCPUs (AMD EPYC).", "relaxation of the lowest candidates by B3LYP-D4 in C-PCM water, in PySCF, 5 runs (28 atoms): 100 to 577 s each on 8 vCPUs (AMD EPYC, Intel Xeon).", "vibrations by B3LYP-D4 in C-PCM water, in PySCF, 8 runs (28 atoms): 434 to 700 s each on 32 vCPUs (AMD EPYC, Intel Xeon).", "search by a learned potential (OrbMol-v2) plus a model of solvation, 3 runs (12 to 15 atoms): 21 to 417 s each on 16 vCPUs (AMD EPYC, Intel Xeon).", "relaxation of the lowest candidates by B3LYP-D4 in C-PCM water, in PySCF, 5 runs (2 to 15 atoms): 12 to 141 s each on 4 vCPUs (AMD EPYC).", "vibrations by B3LYP-D4 in C-PCM water, in PySCF (15 atoms): 125 s on 16 vCPUs (AMD EPYC).", "vibrations by B3LYP-D4 in C-PCM water, in PySCF, 4 runs (2 to 13 atoms): 7 to 212 s each on 4 vCPUs (AMD EPYC).", "search by a learned potential (OrbMol-v2) plus a model of solvation, 2 runs (2 to 5 atoms): 11 to 16 s each on 4 vCPUs (AMD EPYC).", "def2-TZVPD single points in PySCF, in four functionals in SMD water, and in ωB97M-V also in C-PCM and a vacuum, 13 runs (2 to 28 atoms): 11 to 1,315 s each on 4 vCPUs (AMD EPYC, Intel Xeon)."]}